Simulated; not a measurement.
{"formula": "RbLi3S2", "space_group": "C2/m", "property": "spin–orbit splittings at the band edges", "method": {"name": "r²SCAN with spin–orbit coupling", "program": "dft", "known_error": "In our tests on 11 semiconductors with no atom heavier than tellurium, r²SCAN's split-off energies were typically 5% under the measured ones (in Carrier and Wei, arXiv:cond-mat/0403409), while its gaps are usually too narrow, and its spin splittings have had only one test against measurement (Sakano et al., arXiv:1205.3005)."}, "notes": ["The bands, and so the gap, were made self-consistent with spin–orbit coupling, with no atom moved.", "The crystal has an inversion, which with time reversal keeps every level twofold, so no band's spins are split.", "Coordinates of k are in the reciprocal axes of the conventional cell.", "The remaining notes are on the crystal's structure and ground state.", "The gap in r²SCAN is typically 20 to 30% too narrow, by our tests."], "values": {"r²SCAN_gap_without_the_coupling_eV": 3.73, "r²SCAN_gap_with_the_coupling_eV": 3.73, "valence_top_at": "near k = (0.33, 0.14, −0.04)", "conduction_bottom_at": "Γ", "valence_spin_splitting_meV": 0, "valence_spin_splitting_coefficient_α_eV_Å": 0, "conduction_spin_splitting_meV": 0, "conduction_spin_splitting_coefficient_α_eV_Å": 0}, "structure": {"cell": {"a": 15.947, "b": 4.149, "c": 8.259, "beta": 114.63}, "sites": [["Rb", "4i", 0.1307, 0, 0.0456], ["Li", "4i", 0.0602, 0, 0.3915], ["Li", "4i", 0.3122, 0, 0.5442], ["Li", "4i", 0.4, 0, 0.3586], ["S", "4i", 0.1956, 0, 0.657], ["S", "4i", 0.4774, 0, 0.7312]], "relaxed_in": "r²SCAN", "starting_structure": "a calculated one, made by putting other elements into a structure from the Materials Project or the Crystallography Open Database and relaxing it with the learned potential PET-OMat"}, "ground_state": {"method": "r²SCAN", "program": "dft", "energy_above_hull_meV_per_atom": 41, "magnetic_order": "none"}, "notes_on_the_results": {"notes": ["Without the coupling, neither edge is a threefold level that lies clear of the other bands, so no split-off energy is given."]}, "run_times": {"this_property": ["r²SCAN+SOC single point with band energies (12 atoms, 48 k-points, with a search for the band edges over many further k-points): 15 s on 16 vCPUs (Intel Xeon)."]}}